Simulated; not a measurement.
{"formula": "(NH4)2PO3F·H2O", "space_group": "P2_1/c", "property": "band gap", "method": {"name": "HSE06, without phonons or spin–orbit coupling, but for the values that name the coupling", "program": "dft", "known_error": "In our tests on crystals of molecules or rare-gas atoms, HSE06's gap was 2 to 4.6 eV narrower than our G₀W₀'s and 3.8 narrower than one measured band gap, though 0.3 above one edge of absorption."}, "notes": ["Coordinates of k are in the reciprocal axes of the conventional cell."], "values": {"band_gap_eV": 6.83, "gap_type": "indirect, but nearly direct", "valence_top_at": "zone-boundary point k = (0.5, 0, 0)", "conduction_bottom_at": "Γ", "least_direct_gap_eV": 6.86, "least_direct_gap_at": "Γ", "band_gap_with_spin_orbit_eV": 6.83}, "structure": {"cell": {"a": 6.194, "b": 8.168, "c": 12.648, "beta": 99.34}, "sites": [["N", "4e", 0.1796, 0.1824, 0.3551], ["N", "4e", 0.2139, 0.6796, 0.402], ["H", "4e", 0.0412, 0.1119, 0.3305], ["H", "4e", 0.0557, 0.7155, 0.4072], ["H", "4e", 0.1734, 0.2115, 0.8101], ["H", "4e", 0.1931, 0.2092, 0.4362], ["H", "4e", 0.2128, 0.5893, 0.345], ["H", "4e", 0.2877, 0.6378, 0.4767], ["H", "4e", 0.3351, 0.068, 0.0941], ["H", "4e", 0.3099, 0.1089, 0.3433], ["H", "4e", 0.3013, 0.7221, 0.8787], ["H", "4e", 0.399, 0.5693, 0.6777], ["P", "4e", 0.2984, 0.0803, 0.6379], ["O", "4e", 0.1569, 0.0362, 0.7209], ["O", "4e", 0.2234, 0.2342, 0.5755], ["O", "4e", 0.3839, 0.5461, 0.6011], ["O", "4e", 0.4582, 0.5731, 0.8217], ["F", "4e", 0.2537, 0.5626, 0.0509]], "relaxed_in": "r²SCAN+rVV10", "starting_structure": "a calculated one from the Materials Project"}, "ground_state": {"method": "r²SCAN+rVV10", "program": "dft", "energy_above_hull_meV_per_atom": 11, "band_gap_eV": 5.53, "magnetic_order": "none"}, "notes_on_the_results": {"notes": ["Spin–orbit coupling doesn't change the gap in r²SCAN on this structure, and so is taken not to change HSE06's."]}, "run_times": {"this_property": ["HSE06 single point with band energies (72 atoms, 12 k-points, bands at 6 k-points): 46 s on 16 vCPUs (Intel Xeon).", "r²SCAN single point, 2 runs (72 atoms): 11 s (16 k-points) and 27 s (72 k-points) on 16 vCPUs (Intel Xeon).", "r²SCAN single point with band energies, 2 runs (72 atoms, 16 k-points): 16 s (bands at 28 k-points) and 32 s (bands at 90 k-points) on 16 vCPUs (Intel Xeon).", "r²SCAN+SOC single point with band energies (72 atoms, 16 k-points, with a search for the band edges over many further k-points): 74 s on 16 vCPUs (Intel Xeon).", "Together these used 55 vCPU-minutes.", "Of these, the runs added for a study of the band edges with spin–orbit coupling (methods run: r²SCAN, r²SCAN+SOC) used 43 vCPU-minutes.", "A calculation may also rest on runs that weren't added for it."]}}